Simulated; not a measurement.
{"formula": "NaHSO4·H2O", "space_group": "Cc", "property": "infrared spectrum", "method": {"name": "r²SCAN, from the harmonic vibrations at Γ and the Born charges", "program": "dft", "known_error": "In our tests of r²SCAN on 200 measured infrared and Raman lines of 41 crystals, half of the frequencies were within 1.6% and nine in ten within 7%, soft ones worst, but no intensity was compared with a measurement."}, "notes": ["By symmetry, the optical modes are 28A′ + 29A″, seen in both Raman and infrared spectra.", "Only a few kinds of bond are examined in naming a mode's motion, so it may also stretch others.", "The lines are at their harmonic, transverse frequencies. Stability away from Γ wasn't calculated. Intensities are areas, averaged over directions and for a mole of the formula as it's written. A relative one has the largest as 100. Brackets give the direction of the field that is absorbed. Only the main shares of the kinetic energy are given.", "Harmonic stretches of bonds to H lie several per cent above the real ones.", "The remaining notes are on the crystal's structure and ground state.", "The gap in r²SCAN is typically 20 to 30% too narrow, by our tests."], "values": {"infrared_active_lines": 57, "strongest_line_cm-1": 2993, "its_intensity_km_per_mol": 1982, "total_intensity_km_per_mol": 7522, "highest_polar_longitudinal_frequency_cm-1": 3632, "lines": [{"frequency_cm-1": 60, "symmetry": "A″ (∥ b)", "relative_intensity": 0, "raman_active": true, "kinetic_energy": "O 78%, S 17%"}, {"frequency_cm-1": 87, "symmetry": "A′ (⊥ b)", "relative_intensity": 0, "raman_active": true, "kinetic_energy": "O 82%"}, {"frequency_cm-1": 92, "symmetry": "A″ (∥ b)", "relative_intensity": 0, "raman_active": true, "kinetic_energy": "O 88%", "motion": "turns HSO₄ groups"}, {"frequency_cm-1": 97, "symmetry": "A″ (∥ b)", "relative_intensity": 0, "raman_active": true, "kinetic_energy": "O 79%"}, {"frequency_cm-1": 101, "symmetry": "A′ (⊥ b)", "relative_intensity": 0, "raman_active": true, "kinetic_energy": "O 84%", "motion": "turns HSO₄ groups"}, {"frequency_cm-1": 115, "symmetry": "A′ (⊥ b)", "relative_intensity": 0, "raman_active": true, "kinetic_energy": "O 49%, Na 39%"}, {"frequency_cm-1": 123, "symmetry": "A″ (∥ b)", "relative_intensity": 0, "raman_active": true, "kinetic_energy": "O 74%, S 15%"}, {"frequency_cm-1": 137, "symmetry": "A′ (⊥ b)", "relative_intensity": 0, "raman_active": true, "kinetic_energy": "O 87%", "motion": "turns HSO₄ groups"}, {"frequency_cm-1": 142, "symmetry": "A′ (⊥ b)", "relative_intensity": 2, "raman_active": true, "kinetic_energy": "Na 73%, O 25%"}, {"frequency_cm-1": 151, "symmetry": "A″ (∥ b)", "relative_intensity": 0, "raman_active": true, "kinetic_energy": "O 80%"}, {"frequency_cm-1": 165, "symmetry": "A″ (∥ b)", "relative_intensity": 2, "raman_active": true, "kinetic_energy": "Na 80%, O 17%"}, {"frequency_cm-1": 167, "symmetry": "A″ (∥ b)", "relative_intensity": 0, "raman_active": true, "kinetic_energy": "O 46%, Na 46%"}, {"frequency_cm-1": 171, "symmetry": "A′ (⊥ b)", "relative_intensity": 2, "raman_active": true, "kinetic_energy": "O 55%, Na 36%"}, {"frequency_cm-1": 194, "symmetry": "A′ (⊥ b)", "relative_intensity": 0, "raman_active": true, "kinetic_energy": "O 85%", "motion": "shifts H₂O groups"}, {"frequency_cm-1": 197, "symmetry": "A″ (∥ b)", "relative_intensity": 2, "raman_active": true, "kinetic_energy": "Na 48%, O 45%"}, {"frequency_cm-1": 207, "symmetry": "A′ (⊥ b)", "relative_intensity": 2, "raman_active": true, "kinetic_energy": "Na 49%, O 41%"}, {"frequency_cm-1": 217, "symmetry": "A″ (∥ b)", "relative_intensity": 0, "raman_active": true, "kinetic_energy": "O 65%, Na 24%"}, {"frequency_cm-1": 235, "symmetry": "A″ (∥ b)", "relative_intensity": 0, "raman_active": true, "kinetic_energy": "O 89%", "motion": "shifts H₂O groups"}, {"frequency_cm-1": 250, "symmetry": "A′ (⊥ b)", "relative_intensity": 0, "raman_active": true, "kinetic_energy": "O 85%", "motion": "shifts H₂O groups"}, {"frequency_cm-1": 287, "symmetry": "A′ (⊥ b)", "relative_intensity": 1, "raman_active": true, "kinetic_energy": "O 53%, Na 44%"}, {"frequency_cm-1": 298, "symmetry": "A″ (∥ b)", "relative_intensity": 0, "raman_active": true, "kinetic_energy": "O 49%, Na 45%"}, {"frequency_cm-1": 405, "symmetry": "A′ (⊥ b)", "relative_intensity": 0, "raman_active": true, "kinetic_energy": "O 97%", "motion": "bends HSO₄ groups"}, {"frequency_cm-1": 418, "symmetry": "A″ (∥ b)", "relative_intensity": 0, "raman_active": true, "kinetic_energy": "O 97%", "motion": "bends HSO₄ groups"}, {"frequency_cm-1": 434, "symmetry": "A′ (⊥ b)", "relative_intensity": 0, "raman_active": true, "kinetic_energy": "O 93%", "motion": "bends HSO₄ groups"}, {"frequency_cm-1": 462, "symmetry": "A″ (∥ b)", "relative_intensity": 0, "raman_active": true, "kinetic_energy": "O 90%", "motion": "bends HSO₄ groups"}, {"frequency_cm-1": 528, "symmetry": "A″ (∥ b)", "relative_intensity": 0, "raman_active": true, "kinetic_energy": "H 74%, O 20%", "motion": "turns H₂O groups"}, {"frequency_cm-1": 532, "symmetry": "A′ (⊥ b)", "relative_intensity": 11, "raman_active": true, "kinetic_energy": "H 87%", "motion": "turns H₂O groups"}, {"frequency_cm-1": 564, "symmetry": "A′ (⊥ b)", "relative_intensity": 5, "raman_active": true, "kinetic_energy": "O 75%, S 21%", "motion": "bends HSO₄ groups"}, {"frequency_cm-1": 568, "symmetry": "A″ (∥ b)", "relative_intensity": 0, "raman_active": true, "kinetic_energy": "O 67%, S 18%, H 15%", "motion": "bends HSO₄ groups"}, {"frequency_cm-1": 576, "symmetry": "A′ (⊥ b)", "relative_intensity": 6, "raman_active": true, "kinetic_energy": "O 64%, S 18%, H 18%", "motion": "bends HSO₄ groups"}, {"frequency_cm-1": 579, "symmetry": "A″ (∥ b)", "relative_intensity": 0, "raman_active": true, "kinetic_energy": "O 63%, S 20%, H 17%", "motion": "bends HSO₄ groups"}, {"frequency_cm-1": 599, "symmetry": "A″ (∥ b)", "relative_intensity": 3, "raman_active": true, "kinetic_energy": "O 74%, S 19%", "motion": "bends HSO₄ groups"}, {"frequency_cm-1": 600, "symmetry": "A′ (⊥ b)", "relative_intensity": 0, "raman_active": true, "kinetic_energy": "O 73%, S 17%", "motion": "bends HSO₄ groups"}, {"frequency_cm-1": 665, "symmetry": "A″ (∥ b)", "relative_intensity": 0, "raman_active": true, "kinetic_energy": "H 90%", "motion": "turns H₂O groups"}, {"frequency_cm-1": 667, "symmetry": "A′ (⊥ b)", "relative_intensity": 15, "raman_active": true, "kinetic_energy": "H 79%, O 18%", "motion": "turns H₂O groups"}, {"frequency_cm-1": 697, "symmetry": "A′ (⊥ b)", "relative_intensity": 3, "raman_active": true, "kinetic_energy": "H 92%", "motion": "turns H₂O groups"}, {"frequency_cm-1": 698, "symmetry": "A″ (∥ b)", "relative_intensity": 2, "raman_active": true, "kinetic_energy": "H 83%, O 16%", "motion": "turns H₂O groups"}, {"frequency_cm-1": 836, "symmetry": "A″ (∥ b)", "relative_intensity": 3, "raman_active": true, "kinetic_energy": "H 90%", "motion": "bends HSO₄ groups"}, {"frequency_cm-1": 843, "symmetry": "A′ (⊥ b)", "relative_intensity": 13, "raman_active": true, "kinetic_energy": "O 61%, S 28%", "motion": "stretches S–O"}, {"frequency_cm-1": 854, "symmetry": "A′ (⊥ b)", "relative_intensity": 2, "raman_active": true, "kinetic_energy": "H 85%", "motion": "bends HSO₄ groups"}, {"frequency_cm-1": 863, "symmetry": "A″ (∥ b)", "relative_intensity": 3, "raman_active": true, "kinetic_energy": "O 65%, S 25%", "motion": "stretches S–O"}, {"frequency_cm-1": 1037, "symmetry": "A′ (⊥ b)", "relative_intensity": 14, "raman_active": true, "kinetic_energy": "O 87%", "motion": "stretches S–O symmetrically"}, {"frequency_cm-1": 1076, "symmetry": "A″ (∥ b)", "relative_intensity": 2, "raman_active": true, "kinetic_energy": "O 81%, S 19%", "motion": "stretches S–O symmetrically"}, {"frequency_cm-1": 1188, "symmetry": "A′ (⊥ b)", "relative_intensity": 20, "raman_active": true, "kinetic_energy": "O 51%, S 35%", "motion": "stretches S–O antisymmetrically"}, {"frequency_cm-1": 1193, "symmetry": "A″ (∥ b)", "relative_intensity": 4, "raman_active": true, "kinetic_energy": "O 55%, S 39%", "motion": "stretches S–O antisymmetrically"}, {"frequency_cm-1": 1230, "symmetry": "A′ (⊥ b)", "relative_intensity": 14, "raman_active": true, "kinetic_energy": "O 55%, S 44%", "motion": "stretches S–O antisymmetrically"}, {"frequency_cm-1": 1242, "symmetry": "A″ (∥ b)", "relative_intensity": 25, "raman_active": true, "kinetic_energy": "O 55%, S 45%", "motion": "stretches S–O antisymmetrically"}, {"frequency_cm-1": 1315, "symmetry": "A″ (∥ b)", "relative_intensity": 0, "raman_active": true, "kinetic_energy": "H 87%", "motion": "bends HSO₄ groups"}, {"frequency_cm-1": 1326, "symmetry": "A′ (⊥ b)", "relative_intensity": 10, "raman_active": true, "kinetic_energy": "H 77%", "motion": "bends HSO₄ groups"}, {"frequency_cm-1": 1669, "symmetry": "A′ (⊥ b)", "relative_intensity": 0, "raman_active": true, "kinetic_energy": "H 93%", "motion": "bends H₂O groups"}, {"frequency_cm-1": 1672, "symmetry": "A″ (∥ b)", "relative_intensity": 7, "raman_active": true, "kinetic_energy": "H 93%", "motion": "bends H₂O groups"}, {"frequency_cm-1": 2993, "symmetry": "A′ (⊥ b)", "relative_intensity": 100, "raman_active": true, "kinetic_energy": "H 93%", "motion": "stretches O–H"}, {"frequency_cm-1": 3064, "symmetry": "A″ (∥ b)", "relative_intensity": 29, "raman_active": true, "kinetic_energy": "H 93%", "motion": "stretches O–H"}, {"frequency_cm-1": 3573, "symmetry": "A′ (⊥ b)", "relative_intensity": 4, "raman_active": true, "kinetic_energy": "H 96%", "motion": "stretches O–H symmetrically"}, {"frequency_cm-1": 3580, "symmetry": "A″ (∥ b)", "relative_intensity": 19, "raman_active": true, "kinetic_energy": "H 96%", "motion": "stretches O–H symmetrically"}, {"frequency_cm-1": 3608, "symmetry": "A′ (⊥ b)", "relative_intensity": 38, "raman_active": true, "kinetic_energy": "H 93%", "motion": "stretches O–H antisymmetrically"}, {"frequency_cm-1": 3610, "symmetry": "A″ (∥ b)", "relative_intensity": 11, "raman_active": true, "kinetic_energy": "H 92%", "motion": "stretches O–H antisymmetrically"}]}, "structure": {"cell": {"a": 7.78, "b": 7.724, "c": 7.972, "beta": 117.27}, "sites": [["Na", "4a", 0, 0.0269, 0], ["H", "4a", 0.0531, 0.2599, 0.2955], ["H", "4a", 0.342, 0.3016, 0.7125], ["H", "4a", 0.3827, 0.0402, 0.4963], ["S", "4a", 0.0174, 0.3818, 0.7487], ["O", "4a", 0.0895, 0.2417, 0.6767], ["O", "4a", 0.1592, 0.4815, 0.3383], ["O", "4a", 0.3399, 0.0321, 0.0749], ["O", "4a", 0.4291, 0.1797, 0.3651], ["O", "4a", 0.4729, 0.3433, 0.7513]], "relaxed_in": "r²SCAN", "starting_structure": "a measured one from the Crystallography Open Database"}, "ground_state": {"method": "r²SCAN", "program": "dft", "energy_above_hull_meV_per_atom": 0, "magnetic_order": "none"}, "notes_on_the_results": {"notes": ["The Born charges, as means over directions and each element's atoms, are 1.13 for Na, 0.60 for H, 3.20 for S and −1.22 for O. A line's dipole needn't follow from the mean Born charges, since their principal values run from 0.26 to 1.64 for H and from −2.26 to −0.73 for O."]}, "run_times": {"this_property": ["r²SCAN DFPT Γ-point phonons, permittivity and Born charges with their ground state (20 atoms, 45 k-points, further k-points of its own for the field's response): 33 s on 16 vCPUs (AMD EPYC)."]}}